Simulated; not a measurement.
{"formula": "Ga2SbP", "space_group": "P-4m2", "property": "lattice thermal conductivity", "of": {"temperature_K": 300}, "method": {"name": "the phonons' Boltzmann equation with three-phonon, four-phonon and isotope scattering, and wave-like tunnelling between branches, on forces from r²SCAN+rVV10", "program": "The DFT code, phono3py 4.13 and FourPhonon 1.3, with our own scripts for the force constants", "known_error": "In our test of r²SCAN near 300 K on 44 crystals that are bonded in three dimensions, it lay typically 13% above single crystals' measured values and 50% above polycrystals', and one in ten was off by a factor of 2."}, "notes": ["Sb and P are ordered here on sites with like surroundings, over which a real sample may mix them at random. The conductivity is the ordered model's. Scattering by disorder is left out, so the disordered alloy's may be several times lower, above all where it mixes unlike masses.", "The conductivity is a mean over directions, for the perfect lattice as it is at 0 K, whether or not that survives to this temperature.", "The force constants were fitted to the forces in 128 randomly displaced supercells, with Born charges found by perturbation theory with r²SCAN.", "The strongest bonds set the cubic forces' share, which says little of a loosely held atom.", "The carriers' medians are weighted by the heat that each mode carries, and that of the free path needn't be the product of the other two. These medians follow whichever modes still carry the heat, so more scattering can raise them.", "Branches are counted from the lowest at each wavevector.", "The phonons' mesh has 3,757 wavevectors, and a listed mode's share of the heat is that of all its equivalent wavevectors together. The modes nearest Γ also stand for the longer waves that the mesh misses, so their shares, and those of the lowest frequencies, depend on the mesh.", "The grains' walls are taken to scatter every phonon. The values by axis within one grain include tunnelling.", "Wavevectors q are in the reciprocal axes of the conventional cell.", "The values leave out spin–orbit coupling.", "The remaining notes are on the crystal's structure and ground state.", "With spin–orbit coupling a gap in r²SCAN+rVV10 is usually too narrow, so it needn't be nearer the real one than the gap without."], "caution": "The crystal's structure or ground state is in some doubt; see the notes after the results.", "structure": {"cell": {"a": 4.075, "c": 5.787}, "sites": [["Ga", "2g", 0, 0.5, 0.2761], ["Sb", "1a", 0, 0, 0], ["P", "1c", 0.5, 0.5, 0.5]], "relaxed_in": "r²SCAN+rVV10", "starting_structure": "a calculated one from the Open Quantum Materials Database"}, "values": {"conductivity_W_per_m_K": 29, "conductivity_by_axis_W_per_m_K": {"a": 31, "b": 31, "c": 24}, "isotopically_pure_conductivity_W_per_m_K": 29, "conductivity_in_100_nm_grains_W_per_m_K": 10, "conductivity_by_axis_within_one_100_nm_grain_W_per_m_K": {"a": 11, "b": 11, "c": 8.2}, "frequency_below_which_heat_is_carried_in_100_nm_grains_cm-1": {"50%": 68, "90%": 151}, "percent_of_heat_by_the_lowest_three_branches_in_100_nm_grains": 72, "lattice_thermal_diffusivity_mm2_per_s": 18, "isochoric_heat_capacity_MJ_per_m3_K": 1.58, "heat_carriers": {"median_free_path_nm": 240, "median_speed_km_per_s": 2.4, "median_lifetime_ps": 96, "percent_of_heat_capacity_that_carries_half_the_heat": 1.5}, "frequency_below_which_heat_is_carried_cm-1": {"50%": 52, "90%": 88}, "percent_of_heat_by_frequency_cm-1": {"0 to 20": 9, "20 to 40": 25, "40 to 60": 29, "60 to 80": 23, "80 to 100": 6, "100 to 120": 2, "120 to 140": 1, "over 140": 4}, "percent_of_heat_by_branch": {"1": 32, "2": 30, "3": 26, "4": 4, "5": 6, "6": 2, "7 to 12": 1}, "modes_that_carry_the_most_heat": [{"branch": 3, "at": "q = (1/17, 0, 0)", "equivalent_wavevectors": 4, "frequency_cm-1": 25, "speed_km_per_s": 5.0, "lifetime_ps": 330, "percent_of_heat": 2.6}, {"branch": 1, "at": "q = (1/17, 0, 0)", "equivalent_wavevectors": 4, "frequency_cm-1": 11, "speed_km_per_s": 2.3, "lifetime_ps": 1400, "percent_of_heat": 2.4}, {"branch": 3, "at": "q = (0, 0, 1/13)", "equivalent_wavevectors": 2, "frequency_cm-1": 21, "speed_km_per_s": 4.7, "lifetime_ps": 780, "percent_of_heat": 2.4}, {"branch": 3, "at": "q = (1/17, 0, 1/13)", "equivalent_wavevectors": 8, "frequency_cm-1": 35, "speed_km_per_s": 5.2, "lifetime_ps": 160, "percent_of_heat": 2.2}, {"branch": 3, "at": "q = (1/17, 1/17, 0)", "equivalent_wavevectors": 4, "frequency_cm-1": 31, "speed_km_per_s": 4.5, "lifetime_ps": 370, "percent_of_heat": 2.0}, {"branch": 1, "at": "q = (1/17, 0, 1/13)", "equivalent_wavevectors": 8, "frequency_cm-1": 17, "speed_km_per_s": 2.5, "lifetime_ps": 510, "percent_of_heat": 1.6}, {"branch": 1, "at": "q = (1/17, 1/17, 1/13)", "equivalent_wavevectors": 8, "frequency_cm-1": 20, "speed_km_per_s": 2.6, "lifetime_ps": 490, "percent_of_heat": 1.6}, {"branch": 3, "at": "q = (1/17, 1/17, 1/13)", "equivalent_wavevectors": 8, "frequency_cm-1": 40, "speed_km_per_s": 4.7, "lifetime_ps": 150, "percent_of_heat": 1.5}], "heat_capacity_weighted_anharmonic_linewidth_percent_of_frequency": 0.73, "cubic_forces_at_classical_thermal_displacements_percent_of_harmonic": 17, "four_phonon_percent_of_heat_carrying_phonons_scattering": 13, "tunnelling_percent_of_conductivity": 0}, "ground_state": {"method": "r²SCAN+rVV10", "program": "dft", "energy_above_hull_meV_per_atom": 77, "magnetic_order": "none"}, "notes_on_the_results": {"notes": ["The conductivity would be 16% higher without four-phonon scattering, and 2% lower in the relaxation-time approximation.", "Our own correction for the longest sound waves, which phono3py's mesh samples poorly, gives 9% of the conductivity.", "By the fitted force constants, the lowest optical mode at Γ is 75 cm⁻¹, moving the atoms mostly perpendicular to c, with 65% of its kinetic energy on Ga, 21% on Sb and 14% on P; and the lowest mode of the waves that double the cell, at R, is 48 cm⁻¹, moving the atoms mostly perpendicular to c, with 65% of its kinetic energy on Sb and 35% on Ga. A mode can be low because its atoms are heavy, so these shares needn't show which atom is held most loosely.", "A separate calculation of its harmonic spectrum, by frozen waves, found no imaginary mode at its own wavevectors.", "The remaining notes are on the crystal's structure and ground state.", "In r²SCAN+rVV10, a gap as narrow as this crystal's is often half the real one, or less."]}, "run_times": {"this_property": ["Drawing of randomly displaced supercells: 2 s on 4 vCPUs (AMD EPYC).", "r²SCAN+rVV10 single point, 130 runs: from 7 s (16 atoms, 45 k-points) to 37 s (32 atoms, 80 k-points) on 16 vCPUs (AMD EPYC), summing to 32 min.", "r²SCAN+rVV10 single point, 2 runs (16 atoms, 3×3×3 k-mesh): 15 s each on 4 vCPUs (AMD EPYC).", "r²SCAN DFPT permittivity and Born charges with their ground state (4 atoms, 392 k-points, further k-points of its own for the field's response): 72 s on 4 vCPUs (AMD EPYC).", "phono3py and FourPhonon, phonon Boltzmann transport with three-phonon scattering and randomly sampled four-phonon processes, after a fit of force constants to given forces (4 atoms, 3,757 three-phonon q-points): 2.4 min on 16 vCPUs (AMD EPYC).", "Together these used 9.2 vCPU-hours."]}}